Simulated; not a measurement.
{"formula": "Hf2NbC3", "space_group": "P-3m1", "property": "electric field gradients and quadrupole couplings", "method": {"name": "r²SCAN", "program": "dft", "known_error": "In our tests on 74 crystals, 83 quadrupole couplings of various elements lay typically 10% from the measured ones, and within 25% four times in five, though small ones can be far off."}, "notes": ["The gradients are for atoms at rest. Vzz is the tensor's principal value of largest size. A coupling is the size of eQVzz/h, for the isotope's tabulated quadrupole moment Q (Stone, IAEA, INDC(NDS)-0833, 2021). A site's number counts its element's sites in the structure's order.", "Spin–orbit coupling is left out, which can move the gradients at and beside Hf. In our tests it moved some heavy elements' by next to nothing, and Bi's in Bi₂Se₃ by over half."], "caution": "Some of these results are doubtful; see the notes after them.", "structure": {"cell": {"a": 3.24, "c": 7.945}, "sites": [["Hf", "2d", "1/3", "2/3", 0.3312], ["Nb", "1a", 0, 0, 0], ["C", "1b", 0, 0, 0.5], ["C", "2d", "1/3", "2/3", 0.8394]], "relaxed_in": "r²SCAN", "starting_structure": "a calculated one from the Open Quantum Materials Database"}, "values": {"sites": {"Hf": {"Vzz_1e21_V_per_m2": 2.11, "asymmetry": 0.0, "isotope": "177Hf", "quadrupole_coupling_size_MHz": 172, "highest_NQR_line_MHz": 36.9}, "Nb": {"Vzz_1e21_V_per_m2": -2.92, "asymmetry": 0.0, "Vzz_axis": "along c", "isotope": "93Nb", "quadrupole_coupling_size_MHz": 22.6, "highest_NQR_line_MHz": 3.77}, "C1": {"Vzz_1e21_V_per_m2": 0.1, "asymmetry": 0.0}, "C2": {"Vzz_1e21_V_per_m2": -0.22, "asymmetry": 0.0}}}, "ground_state": {"method": "r²SCAN", "program": "dft", "energy_above_hull_meV_per_atom": 0, "magnetic_order": "none"}, "notes_on_the_results": {"notes": ["By Löwdin's projections, Nb's d orbitals hold 3.84 electrons, and dxy + dx²−y² − (dxz + dyz)/2 − dz² is −0.06, with z along the axis of Vzz. These counts move charge from anions to cations, so they compare only between sites with like neighbours, and to about 0.03 electron. A positive imbalance makes Vzz more positive, but uneven p orbitals, which aren't counted, often outweigh it.", "At Hf, C1 and C2, a coarser mesh of k-points may change the gradient by up to a quarter, or by 0.04 × 10²¹ V/m² where it is small."]}, "run_times": {"this_property": ["r²SCAN single point with electric field gradients (6 atoms, 6,561 k-points): 11 s on 16 vCPUs (AMD EPYC).", "r²SCAN single point with electric field gradients (6 atoms, 3,087 k-points): 18 s on 4 vCPUs (AMD EPYC).", "r²SCAN single point (6 atoms, 1,125 k-points): 10 s on 4 vCPUs (AMD EPYC).", "Together these used 4.8 vCPU-minutes."]}}